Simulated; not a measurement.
{"formula": "Sr2Cu2NpS5", "space_group": "C2/m", "property": "altermagnetism and spin splitting", "method": {"name": "r²SCAN", "program": "dft", "known_error": "Its classing of a given order agreed with a second analysis for all 137 antiferromagnets in our tests, so it is as sure as the calculated order and structure."}, "notes": ["These values belong to the calculated collinear order, which may well not be the real one, and another order would have others.", "The values leave out spin–orbit coupling.", "The remaining notes are on the crystal's structure and ground state.", "A partly filled 5f shell has several states in r²SCAN, and a calculation can end in one that is up to 0.1 eV per atom above the lowest, with another gap and another ranking of the magnetic orders.", "The moments on neptunium are the spins alone, without the orbital moment, which opposes the spin and is usually as large or larger. The real moments on neptunium, and their order, may be quite different, or they may vanish.", "r²SCAN puts the filled 5f levels of neptunium too high and the empty ones too low, so the real gap may be much wider than r²SCAN's.", "r²SCAN can choose the wrong magnetic order, or give one to a crystal that really has none."], "caution": "The crystal's structure or ground state is in some doubt; see the notes after the results.", "values": {"is_altermagnet": false, "largest_spin_moment_within_a_sphere_μB": 3.0}, "structure": {"cell": {"a": 13.056, "b": 3.983, "c": 9.298, "beta": 116.16}, "sites": [["Sr", "4i", 0.172, 0, 0.6991], ["Cu", "4i", 0.4406, 0, 0.6993], ["Np", "2a", 0, 0, 0], ["S", "2d", 0, 0.5, 0.5], ["S", "4i", 0.1549, 0, 0.3072], ["S", "4i", 0.3848, 0, 0.0707]], "relaxed_in": "r²SCAN", "starting_structure": "a calculated one, made by putting other elements into a structure from the Materials Project or the Crystallography Open Database and relaxing it with the learned potential PET-OMat"}, "ground_state": {"method": "r²SCAN", "program": "dft", "energy_above_hull_meV_per_atom": 0, "magnetic_order": "antiferromagnetic", "kind_of_order_is_decided_in_this_method": false}, "notes_on_the_results": {"notes": ["In the calculated order, spins are parallel out to 3.98 Å, and opposed in all of the Np–Np pairs at 6.83 Å and in none at 7.97 Å. The real crystal's pattern can be another.", "It isn't an altermagnet, since a translation takes one spin's atoms to the other's, which makes the two spins' bands the same at every k-point. None of the orders that were searched is one.", "The remaining notes are on the crystal's structure and ground state.", "The magnetic order is undecided, since the lowest states are too close to rank with confidence.", "The gap depends on the order: in r²SCAN and on the same k-points, another state, with a net moment of 3.0 μB per formula unit, has a gap that is 0.08 eV narrower."]}}